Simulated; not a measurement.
{"formula": "MgCdO2", "space_group": "Cm", "property": "large polarons", "method": {"name": "r²SCAN, by Fröhlich's model and Feynman's solution of it, from the band masses, the Born charges and the vibrations at Γ", "program": "dft", "known_error": "In our tests on six simple semiconductors and halides, the electrons' coupling lay within 20% of the value that follows from measurements in five (listed by Devreese, arXiv:cond-mat/0004497) and was half of it in CuCl (whose measured phonon we took from memory), and holes, edges of d or f bands and compounds of Pb, Bi or Po weren't tested."}, "notes": ["Masses are in electron masses, at the polar phonons' energy from each band edge, and α is the Fröhlich coupling. The model leaves out short-range forces, which can trap a carrier whatever its α.", "The remaining notes are on the crystal's structure and ground state.", "The gap of an oxide of Zn, Cd, In or tetravalent Sn in r²SCAN is often half the real one."], "caution": "Some of these results are doubtful; see the notes after them.", "values": {"electron_frohlich_coupling": 0.973, "electron_polaron_binding_meV": 64, "electron_polaron_mass_m_e": 0.33, "hole_frohlich_coupling": 3.18, "hole_polaron_binding_meV": 215, "hole_polaron_mass_m_e": null, "mean_longitudinal_polar_phonon_meV": 65}, "structure": {"cell": {"a": 11.229, "b": 3.363, "c": 5.952, "beta": 99.67}, "sites": [["Mg", "2a", 0, 0, 0], ["Mg", "2a", 0.2581, 0, 0.7583], ["Cd", "2a", 0.5074, 0, 0.5137], ["Cd", "2a", 0.7488, 0, 0.2342], ["O", "2a", 0.0811, 0, 0.7308], ["O", "2a", 0.3088, 0, 0.4593], ["O", "2a", 0.549, 0, 0.1668], ["O", "2a", 0.8222, 0, 0.9148]], "relaxed_in": "r²SCAN", "starting_structure": "a calculated one from the Alexandria database"}, "ground_state": {"method": "r²SCAN", "program": "dft", "energy_above_hull_meV_per_atom": 121, "magnetic_order": "none"}, "notes_on_the_results": {"notes": ["ε∞ is 3.92 and ε₀ is 7.78, and 1/ε∞ − 1/ε₀, as a mean over directions, is 0.126. The longitudinal polar modes that screen most lie between 50 and 78 meV.", "Electrons, at Γ: the conductivity mass is 0.28, and α uses ⟨√m⟩² = 0.27. Summed over the polar modes, α is 0.97, and with a mean phonon of 65 meV the length √(ħ/2mω) is 14.7 Å. The polaron is bound by 63.6 meV, and its mass is 0.33.", "Holes, at Γ: the conductivity mass is 2.0, and α uses ⟨√m⟩² = 2.9. Summed over the polar modes, α is 3.18, and with a mean phonon of 65 meV the length √(ħ/2mω) is 4.5 Å. The polaron is bound by 215 meV, and its mass is 7.3. With the band's anisotropy, the coupling adds to the polaron's mass, to first order, as α = 5.72 would in a round band. By direction and band, the masses run from about 0.36 to 29 or more, so one mass stands for them only roughly. The polaron's mass counts as no value, since at so strong a coupling it rises steeply with any error in α, and the carrier may trap itself. Many carriers would lie further from the edge than the band was followed, so the conductivity mass and the polaron's mass are rough.", "Each band within 0.12 eV of an edge is calculated out to 0.4 Å⁻¹ from it, and interpolated smoothly between the calculated directions. The conductivity mass is from the carriers' mean squared speed in those bands, by Boltzmann's weights. Their kT is set to two fifths of the phonons' energy, so that a parabolic band's current would be carried at that energy.", "For the coupling and the range of masses, a band is taken as a parabola in each direction, which understates α and the polaron's mass where it flattens further out. Where it doesn't reach the phonons' energy, the parabola is fitted where it comes nearest to that, and is rough. In the coupling, a split-off band counts by its Boltzmann factor at 300 K, or is left out if it's over 0.04 eV away and flat in some direction. A polaron's mass is the conductivity mass times the factor that Feynman's whole solution gives for the ellipsoid that best fits its band.", "With so narrow a calculated gap, ε∞ and a light band's mass can be far off, and the polarons' values with them.", "The remaining notes are on the crystal's structure and ground state.", "Another structure of this formula, one from OQMD in space group R-3m, lies 62 meV per atom below the crystal."]}, "run_times": {"this_property": ["r²SCAN DFPT Γ-point phonons, permittivity and Born charges with their ground state (8 atoms, 216 k-points, further k-points of its own for the field's response): 83 s on 16 vCPUs (AMD EPYC).", "r²SCAN single point with band energies (8 atoms, 80 k-points, bands at 105 k-points): 19 s on 4 vCPUs (AMD EPYC).", "Together these used 23 vCPU-minutes."]}}